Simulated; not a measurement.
{"formula": "Ti2MnRh3", "space_group": "Cmmm", "property": "optical response and colour of a metal", "method": {"name": "r²SCAN", "program": "dft", "known_error": "In our tests on 21 metals, its reflectance near 633 nm missed the measured one by 4 percentage points in the median, but by 19 to 28 in copper, TiN and AuAl₂, and in an earlier test by 38 in VN."}, "notes": ["The spectrum is that of independent particles, without local fields or spin–orbit coupling. The free electrons' damping isn't calculated, but taken as 0.1 eV. The transitions between bands are smeared by 0.1 eV, and their lifetimes, which would smooth peaks and dips, are left out.", "A reflectance is a flat surface's at normal incidence, and the colour is that of its mirror reflection in daylight. They and ε are means over polarisations. The film is free-standing and has that mean ε, and the sunlight is AM1.5G. The sphere is far smaller than the wavelength, and a value for a range is a mean over photon energy. The dip is the lowest clear local minimum from 390 to 750 nm, and its place is only rough.", "These are the figures of the magnetic order that is given, and can change much with that order. The plasma energy and colour can be far off if the moments are false.", "The lowest plasmon is taken as the first energy at which ε₁ rises through zero with an ε₂ under 2, or under 5 if that zero is sharp. The strongest peak of energy loss can lie far higher. Over 8 eV ε₁ often grazes zero, so the plasmon can be many eV wide, and another zero could have counted. Its energy hasn't been tested against measurement.", "The remaining notes are on the crystal's structure and ground state.", "r²SCAN can give a metal moments that are too large, or that the real one lacks, and can choose the wrong order."], "structure": {"cell": {"a": 4.222, "b": 12.599, "c": 3.261}, "sites": [["Ti", "4i", 0, 0.3378, 0], ["Mn", "2a", 0, 0, 0], ["Rh", "2c", 0.5, 0, 0.5], ["Rh", "4j", 0, 0.1701, 0.5]], "relaxed_in": "r²SCAN", "starting_structure": "a calculated one from the Alexandria database"}, "values": {"unscreened_plasma_energy_of_free_electrons_eV": 4.11, "least_unscreened_plasma_energy_over_polarisations_eV": 3.09, "polarisation_of_plasmon_and_onset": "along c", "lowest_plasmon_eV": 11.18, "interband_onset_eV": null, "reflectance_percent": {"450 nm": 55, "550 nm": 51, "633 nm": 53, "650 nm": 53}, "permittivity_at_633_nm": {"ε1": 7.6, "ε2": 24}, "dip_in_reflectance": {"wavelength_nm": 570, "reflectance_percent": 51}, "interband_ε2": {"0.5 eV": 35, "0.75 eV": 34, "1 eV": 30, "1.25 eV": 30, "1.5 eV": 27, "2 eV": 23, "3 eV": 26, "5 eV": 11}, "colour_CIELAB": {"L*": 77, "a*": 1, "b*": -3, "C*": 3}, "sunlight_absorbed_by_an_opaque_piece_percent": 44, "daylight_through_a_10_nm_film_percent": 18, "width_of_hyperbolic_range_eV": 0.0, "absorption_of_a_small_sphere_in_water_um2_per_um3": {"400 to 700 nm": 8.8, "700 to 1350 nm": 4.4}, "mean_interband_ε2_from_800_to_2500_nm": 31}, "ground_state": {"method": "r²SCAN", "program": "dft", "energy_above_hull_meV_per_atom": 12, "magnetic_order": "ferromagnetic"}, "notes_on_the_results": {"notes": ["The free electrons' plasma energy is 4.11 eV (3.5 along a, 3.1 along b and 5.4 along c). The plasmon is given for light polarised along c, where the crystal conducts best. That polarisation's ε₁ first rises through zero at 1.33 eV, but with an ε₂ of 20 that is too damped to count as a plasmon. The lowest zero that is sharp, or has little loss, is the plasmon at 11.18 eV.", "For light polarised along c, the ε₂ of the transitions between bands is already over 1 at 0.3 eV, the lowest energy that is looked at, so no onset is given. A clear window, in which it stays under 1 just above the plasmon, is looked for only where the plasmon lies under 5 eV.", "At 633 nm, depending on the polarisation, it reflects 54% along a, 55% along b and 48% along c, a contrast of 6 points by the unrounded values.", "The absorption of a small sphere of it in water has no strong, clear peak between 0.5 and 5 eV, but rises to 43 μm² per μm³ by 5 eV. The sphere's plasmon needs ε₁ near −3.5 and a small ε₂.", "From 0.51 eV to 1.32 eV, ε₁ is negative for one polarisation and positive for another, and that is the widest of several such stretches. But to count as hyperbolic it has to be larger in size than ε₂ in both, and no such range is 0.05 eV wide. Within that stretch it comes nearest at 0.90 eV, where ε is 11 + 41i along a, 16 + 33i along b and −13 + 28i along c."]}, "run_times": {"this_property": ["r²SCAN single point with independent-particle optics (6 atoms, 960 k-points, 480-point k-mesh for the optics, 107 bands, k·p interpolation between the k-points, spin-polarised): 3.2 min on 4 vCPUs (AMD EPYC)."]}}